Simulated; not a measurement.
{"formula": "BaV6O11", "space_group": "P6_3/mmc", "property": "relaxed structure and ground state", "method": {"name": "B3LYP", "program": "dft", "in_general": "The crystal is relaxed with density functional theory in a plane-wave PAW code, using B3LYP, a hybrid functional that was fitted to molecules, with a fifth of exact exchange, with spin. DFT starts from a learned potential's guess (PET-MAD or PET-OMat) where that lies near the starting structure, and from the starting structure too where the guess goes far. A few collinear magnetic orders are tried wherever a moment survives, and the relaxation keeps the starting symmetry unless such an order lowers it. All this is at 0 K, for perfectly ordered crystals, without zero-point energy, spin–orbit coupling, a Hubbard U or long-range dispersion forces. Here r²SCAN relaxes each crystal first and searches its magnetic orders. B3LYP then relaxes it again on a coarser k-mesh, and its energy is corrected to the usual mesh by the change that r²SCAN shows between the two. In HSE06, where we tested it, that leaves an error of about 2 meV per atom in an insulator, and up to 20 in a metal. Where both functionals give a crystal no moments and a gap of over 0.15 eV, and r²SCAN shows that the coarser mesh displaces its structure, that is corrected in the same way."}, "caution": "Some of these results are doubtful; see the notes after them.", "values": {"volume_Å3_per_atom": 11.16, "density_g_per_cm3": 5.11, "band_gap_eV": 1.95, "least_direct_gap_eV": 1.95, "magnetic_order": "ferromagnetic", "net_spin_moment_μB_per_formula_unit": 10.0, "largest_atomic_spin_moment_μB": 1.53}, "structure": {"cell": {"a": 5.874, "c": 13.452}, "sites": [["Ba", "2c", "1/3", "2/3", 0.25], ["V", "2d", "1/3", "2/3", 0.75], ["V", "4e", 0, 0, 0.1469], ["V", "6g", 0.5, 0, 0], ["O", "4f", "1/3", "2/3", 0.5828], ["O", "6h", 0.8508, 0.7016, 0.25], ["O", "12k", 0.1744, 0.3488, 0.0762]], "relaxed_in": "B3LYP", "starting_structure": "a calculated one from the Materials Project", "before_relaxation": {"space_group": "P6_3/mmc", "cell": {"a": 5.818, "c": 13.258}, "sites": [["Ba", "2c", "1/3", "2/3", 0.25], ["V", "2d", "1/3", "2/3", 0.75], ["V", "4e", 0, 0, 0.1467], ["V", "6g", 0.5, 0, 0], ["O", "4f", "1/3", "2/3", 0.5859], ["O", "6h", 0.8505, 0.701, 0.25], ["O", "12k", 0.1703, 0.3406, 0.0788]]}}, "notes_on_the_results": {"notes": ["Relaxed BaV₆O₁₁: space group P6_3/mmc, 36 atoms in the primitive cell, 11.16 Å³ per atom, 5.11 g/cm³", "Neighbours: Ba has 12 O (6 at 2.84 and 6 at 2.94 Å) [BaO₁₂ anticuboctahedron]. V1 has 5 O (3 at 1.87 and 2 at 2.25 Å) [VO₅ trigonal bipyramid]. V2 has 6 O (3 at 2.01 and 3 at 2.06 Å) [VO₆ octahedron, angles 79 to 100°]. V3 has 6 O (4 at 1.95 and 2 at 2.03 Å) [VO₆ octahedron, angles 85 to 95°]. O1 has 4 V (3 at 2.03 and 1 at 2.25 Å). O2 has 3 V (1 at 1.87 and 2 at 2.06 Å) and 2 Ba at 2.94 Å. O3 has 3 V (2 at 1.95 and 1 at 2.01 Å) and 1 Ba at 2.84 Å. The shortest V–V distance is 2.77 Å and Ba–V 3.39 Å.", "Formation energy: −2.899 eV per atom, from bcc Ba (space group Im-3m), bcc V (space group Im-3m) and O₂ molecules.", "Magnetism: ferromagnetic, with a net moment of 10.00 μB per formula unit (μ₀M = 0.580 T). The moments within atomic spheres, whose radii are about 0.4 of each atom's shortest bond and so grow with it, are V1 1.47; V2 1.53; V3 1.48 and 0.89 μB. This order is the lowest that a search in r²SCAN found from 11 collinear starts. r²SCAN ranked the orders without a gap, which changes the couplings, so an order that wasn't tried in B3LYP may lie lower. B3LYP didn't give both parallel and opposed spins in states that can be compared, so no energy between orders is given. In r²SCAN itself, the best order with opposed spins lies 21 meV per V above parallel spins.", "The d or f electrons can settle in several states. Started from orbitals that a U had ordered, they end 20 meV per atom lower than from the usual start, before B3LYP moves any atom, and that state is given. The U itself isn't in the result.", "This state shifts atoms by up to 0.07 Å, which is averaged out in the structure above. Before that averaging, 1/3 of V3 has 6 O (2 at 1.92, 2 at 1.94 and 2 at 2.00 Å), 1/3 has 6 O (2 at 1.90, 2 at 1.95 and 2 at 2.01 Å) and 1/3 has 6 O (2 at 1.98, 2 at 2.00 and 2 at 2.08 Å); V2 has 6 O at 1.98 to 2.07 Å; V1 has 5 O (2 at 1.87, 1 at 1.89 and 2 at 2.25 Å).", "B3LYP began from r²SCAN's result, and ran on a coarser k-mesh. r²SCAN makes this crystal a metal, unlike B3LYP, so it can't correct the energy for that mesh, which may leave it off by a few meV per atom.", "r²SCAN had relaxed the crystal to 10.71 Å³ per atom.", "Band gap (B3LYP): 1.95 eV, direct, at a point near k = (0.29, 0.29, 0). Both edges belong to the majority spin. Here k is in the reciprocal axes of the conventional cell. On this structure r²SCAN has no gap."]}, "run_times": {"this_calculation": ["The learned potential PET-OMat, first guess at the structure, which DFT may not use (36 atoms): 14 s on 4 vCPUs (Intel Xeon).", "r²SCAN single point, 2 runs (36 atoms): 17 s (75 k-points, light settings) and 28 s (32 k-points, spin-polarised) on 4 vCPUs.", "r²SCAN single point, 12 runs (36 atoms, spin-polarised): from 8 s (75 k-points, light settings) to 3.6 min (324 k-points) on 16 vCPUs, summing to 13 min.", "r²SCAN relaxation, 2 runs (36 atoms, 147 k-points, spin-polarised): 32 s (6 steps) and 82 s (8 steps) on 16 vCPUs (AMD EPYC).", "r²SCAN single point, 3 runs (spin-polarised, light settings): from 92 s (36 atoms, 75 k-points) to 13 min (72 atoms, 50 k-points) on 16 vCPUs, summing to 21 min.", "r²SCAN+U single point, 2 runs (36 atoms): 36 s (50 k-points, light settings) and 93 s (32 k-points, spin-polarised) on 4 vCPUs (Intel Xeon).", "r²SCAN+U single point (72 atoms, 25 k-points, spin-polarised, light settings): 4.3 min on 16 vCPUs (Intel Xeon).", "r²SCAN+U search for the lowest filling of the orbitals, 2 runs (36 atoms, 18 k-points, spin-polarised, light settings): 16 s to 8.1 min each on 16 vCPUs.", "r²SCAN+U single point, 14 runs (36 atoms, spin-polarised): from 9 s (32 k-points, light settings) to 4.5 min (147 k-points) on 16 vCPUs, summing to 15 min.", "B3LYP single point, 3 runs (36 atoms, 50 k-points, spin-polarised): 11 to 76 min each on 32 vCPUs, summing to 98 min.", "PBEsol+U single point, 2 runs (36 atoms, 18 k-points, spin-polarised): 45 to 89 s each on 4 vCPUs (Intel Xeon).", "PBEsol+U search for the lowest filling of the orbitals, 2 runs (36 atoms, 18 k-points, spin-polarised, light settings): 4.5 to 8.9 min each on 16 vCPUs (AMD EPYC).", "PBEsol+U single point (36 atoms, 18 k-points, spin-polarised): 27 s on 4 vCPUs (Intel Xeon).", "PBEsol+U single point (36 atoms, 18 k-points, spin-polarised): 27 s on 16 vCPUs (AMD EPYC).", "B3LYP single point, 2 runs (36 atoms, spin-polarised): 2.9 min (42 k-points) and 5.2 min (50 k-points) on 32 vCPUs.", "B3LYP relaxation (36 atoms, 50 k-points, spin-polarised, 10 steps): 3.0 h on 32 vCPUs (Intel Xeon).", "B3LYP relaxation, with its SCF unconverged, 2 runs (36 atoms, 50 k-points, spin-polarised): 6.1 to 12 min each on 32 vCPUs (Intel Xeon).", "r²SCAN single point with band energies, 4 runs (36 atoms, 252 k-points, spin-polarised): from 93 s (bands at 5 k-points) to 4.7 min (bands at 164 k-points) on 16 vCPUs, summing to 13 min.", "B3LYP single point with band energies (36 atoms, 42 k-points, bands at 7 k-points, spin-polarised): 2.8 min on 32 vCPUs (AMD EPYC).", "Together these used 189 vCPU-hours."]}}